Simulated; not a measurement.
{"formula": "CeAcUS6", "space_group": "P-31c", "property": "electric field gradients and quadrupole couplings", "method": {"name": "r²SCAN+rVV10", "program": "dft", "known_error": "In our tests on 74 crystals, none a known magnet or with a U, 83 quadrupole couplings lay typically 10% from the measured ones, but small ones can be far off, and in four salts with nearly degenerate d orbitals Fe's Mössbauer splittings were mostly 1.6 to 3 times too large."}, "notes": ["The gradients are for atoms at rest. Vzz is the tensor's principal value of largest size. A coupling is the size of eQVzz/h, for the isotope's tabulated quadrupole moment Q (Stone, IAEA, INDC(NDS)-0833, 2021).", "Spin–orbit coupling is left out, which can move the gradients at and beside Ce and U. In our tests it moved some heavy elements' by next to nothing, and Bi's in Bi₂Se₃ by over half.", "We haven't compared a gradient at Ac with measurement, so the known error doesn't cover it.", "The gradients are those of the magnetic state, whose order, uneven filling of the orbitals or slight distortion can give a site a gradient or an asymmetry that the structure's symmetry forbids. Where it makes a site's atoms differ, the largest is given. An NQR line leaves out the hyperfine field of that order, which would split it.", "The remaining notes are on the crystal's structure and ground state.", "r²SCAN leaves the 4f electron of trivalent Ce at the Fermi level, which can make an insulator a metal. A partly filled 4f shell has several states in r²SCAN, and a calculation can end in one that is up to 0.1 eV per atom above the lowest.", "A partly filled 5f shell has several states in r²SCAN, and a calculation can end in one that is up to 0.1 eV per atom above the lowest, with another gap and another ranking of the magnetic orders.", "The ground state's moments on uranium are the spins alone, without the orbital moments that spin–orbit coupling brings. The real moments on uranium, and their order, may be quite different, or they may vanish.", "r²SCAN puts the filled 5f levels of uranium too high and the empty ones too low, so the real gap may be much wider than r²SCAN's.", "With spin–orbit coupling a gap in r²SCAN+rVV10 is usually too narrow, so it needn't be nearer the real one than the gap without.", "r²SCAN+rVV10 can choose the wrong magnetic order, or give one to a crystal that really has none."], "caution": "The crystal's structure or ground state is in some doubt; see the notes after the results.", "structure": {"cell": {"a": 6.965, "c": 12.252}, "sites": [["Ce", "2c", "1/3", "2/3", 0.25], ["Ac", "2b", 0, 0, 0], ["U", "2d", "2/3", "1/3", 0.25], ["S", "12i", 0.0111, 0.3706, 0.6303]], "relaxed_in": "r²SCAN+rVV10", "starting_structure": "a calculated one from the Alexandria database"}, "values": {"sites": {"Ce": {"Vzz_1e21_V_per_m2": null}, "Ac": {"Vzz_1e21_V_per_m2": 6.82, "asymmetry": 0.0}, "U": {"Vzz_1e21_V_per_m2": null}, "S": {"Vzz_1e21_V_per_m2": 0.29, "asymmetry": 0.57, "Vzz_axis": "at 72° to its shortest bond (to U)", "isotope": "33S", "quadrupole_coupling_size_MHz": 0.493, "highest_NQR_line_MHz": 0.259}}}, "ground_state": {"method": "r²SCAN+rVV10", "program": "dft", "energy_above_hull_meV_per_atom": 145, "magnetic_order": "ferromagnetic", "kind_of_order_is_decided_in_this_method": false}, "notes_on_the_results": {"notes": ["In 10²¹ V/m², Vzz comes out as +5.19 (asymmetry 0.00) at Ce and +4.08 (asymmetry 0.00) at U. That isn't given as a value, since the f shell may be partly filled, and this calculation can't be relied on for which of its orbitals are filled.", "By Löwdin's projections, S's p orbital along the axis of Vzz holds 1.49 electrons, and the two across it 1.52 each on average. These counts move charge from anions to cations, so they compare only between sites with like neighbours, and to about 0.03 electron. In our tests an imbalance of under 0.2 electron followed the gradient poorly.", "The remaining notes are on the crystal's structure and ground state.", "The magnetic order is undecided, since the lowest states are too close to rank with confidence.", "Its Ce comes out tetravalent, with no moment, which is doubtful in a compound without N, O, F or Cl: in our tests Ce was trivalent in all 30 such compounds that had a gap and a measured structure, though most of their formulas ask for that. So the real crystal, if it exists, may have moments on Ce, and then a narrower gap or none, whatever the method's usual error."]}, "run_times": {"this_property": ["r²SCAN+rVV10 single point with electric field gradients (18 atoms, 75 k-points, spin-polarised): 40 s on 16 vCPUs (AMD EPYC).", "r²SCAN+rVV10 single point (18 atoms, 75 k-points, spin-polarised): 43 s on 16 vCPUs (AMD EPYC).", "Together these used 22 vCPU-minutes."]}}